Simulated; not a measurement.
{"formula": "Ba2MgSbO6", "space_group": "Fm-3m", "property": "relaxed structure and formation energy", "method": {"name": "r²SCAN", "program": "dft", "known_error": "On oxides and halides in our tests, it missed measured formation enthalpies by 0.07 eV per atom and volumes by 1% on average. Its competing phases and elements may have used any of our builds. Put on one zero, their energies agreed within 0.13 meV per atom in nine of ten, but about one magnetic run in fifty ended in another state."}, "notes": ["A learned potential took the relaxation's first steps, and DFT finished it. No distortion of lower symmetry was looked for, except any that an order of spins or orbitals brings, so the crystal may be unstable against one.", "The values with spin–orbit coupling rest on a further run, with no atom moved and the spins started along c. All the others leave it out.", "The hull is built from a list of measured and predicted phases of these elements, in the same method. Most of those were relaxed by a learned potential and then loosely by DFT, which in a few left the potential's cell as it was.", "The states at the Fermi level are averaged over about 0.1 eV.", "The formation energy is relative to bcc Ba, hcp Mg, rhombohedral Sb and O₂ molecules.", "Our list of phases has no other structure of this formula, so none was compared.", "r²SCAN can give a metal moments that are too large, or that the real one lacks, and can choose the wrong order."], "caution": "Some of these results are doubtful; see the notes after them.", "structure": {"cell": {"a": 8.194}, "sites": [["Ba", "8c", 0.25, 0.25, 0.25], ["Mg", "4a", 0, 0, 0], ["Sb", "4b", 0.5, 0.5, 0.5], ["O", "24e", 0.2573, 0, 0]], "relaxed_in": "r²SCAN", "before_relaxation": {"source": "a calculated one from the Open Quantum Materials Database", "space_group": "Fm-3m", "cell": {"a": 8.193}, "sites": [["Ba", "8c", 0.25, 0.25, 0.25], ["Mg", "4a", 0, 0, 0], ["Sb", "4b", 0.5, 0.5, 0.5], ["O", "24e", 0.2554, 0, 0]]}}, "values": {"formation_energy_eV_per_atom": -2.469, "energy_above_hull_meV_per_atom": 42, "cohesive_energy_eV_per_atom": 5.01, "band_gap_eV": 0.0, "states_at_fermi_level_per_eV_per_atom": 0.52, "unenhanced_sommerfeld_coefficient_mJ_per_K2_per_mol_of_atoms": 1.23, "density_g_per_cm3": 6.24, "volume_Å3_per_atom": 13.75, "magnetic_order": "ferromagnetic", "kind_of_order_is_decided_in_this_method": true, "net_moment_μB_per_formula_unit": 1.0, "formation_energy_with_spin_orbit_eV_per_atom": -2.465, "band_gap_with_spin_orbit_eV": 0.0, "states_at_fermi_level_with_spin_orbit_per_eV_per_atom": 0.52, "dimensions_of_bonding": 3, "is_polar": false, "nearest_neighbours_Å": {"Sb–O": 1.99, "Mg–O": 2.11, "Ba–O": 2.9}, "neighbours": {"Ba": "12 O at 2.90 Å [BaO₁₂ cuboctahedron]", "Mg": "6 O at 2.11 Å [MgO₆ octahedron]", "Sb": "6 O at 1.99 Å [SbO₆ octahedron]", "O": "1 Sb at 1.99 Å, 1 Mg at 2.11 Å and 4 Ba at 2.90 Å"}, "shortest_distances_of_other_pairs_Å": {"Ba–Mg": 3.55, "Ba–Sb": 3.55}, "lowest_mixture_of_other_formulas": [{"formula": "Ba3MgSb2O9", "space_group": "P6_3/mmc", "share_of_atoms": 0.75, "formation_energy_eV_per_atom": -2.533, "structure_is_from": "the Materials Project"}, {"formula": "BaO2", "space_group": "I4/mmm", "share_of_atoms": 0.15, "formation_energy_eV_per_atom": -2.087, "structure_is_from": "the Materials Project"}, {"formula": "MgO", "space_group": "Fm-3m", "share_of_atoms": 0.1, "formation_energy_eV_per_atom": -2.973, "structure_is_from": "the Materials Project"}], "energy_above_that_mixture_meV_per_atom": 42}, "notes_on_the_results": {"notes": ["Through its 12 O, Ba shares faces with 6 Ba, 4 Mg and 4 Sb, and corners with 12 Ba. Through its 6 O, Mg shares faces with 8 Ba, and corners with 6 Sb. Through its 6 O, Sb shares faces with 8 Ba, and corners with 6 Mg.", "The crystal's carriers and moments are those of holes in its anions' p bands. A functional without exact exchange spreads such holes too far, and so can a hybrid on the same symmetric structure. A real crystal would probably trap them, on single anions or in bonds between two, and not be a magnetic metal."]}, "run_times": {"relaxation_and_ground_state": ["The learned potential PET-MAD, first guess at the structure, which DFT may not use (10 atoms): 10 s on 4 vCPUs (Intel Xeon).", "r²SCAN single point, 11 runs: from 7 s (10 atoms, 6×6×6 k-mesh, light settings) to 24 s (20 atoms, 108 k-points, spin-polarised, light settings) on 4 vCPUs (AMD EPYC), summing to 2.9 min.", "r²SCAN single point (20 atoms, 108 k-points, spin-polarised, light settings): 11 s on 16 vCPUs (AMD EPYC).", "r²SCAN relaxation (10 atoms, 7×7×7 k-mesh, spin-polarised, 5 steps): 8 s on 16 vCPUs (AMD EPYC).", "r²SCAN single point with band energies (10 atoms, 9×9×9 k-mesh, bands at 72 k-points, spin-polarised): 11 s on 16 vCPUs (AMD EPYC).", "r²SCAN single point with band energies (10 atoms, 9×9×9 k-mesh, bands at 2 k-points, spin-polarised): 10 s on 4 vCPUs (AMD EPYC).", "r²SCAN single point with density of states (10 atoms, 5×5×5 k-mesh, 10×10×10 k-mesh for the density of states, spin-polarised): 20 s on 4 vCPUs (AMD EPYC).", "r²SCAN+SOC single point with density of states (10 atoms, 5×5×5 k-mesh, 10×10×10 k-mesh for the density of states): 15 s on 16 vCPUs (AMD EPYC).", "Together these used 26 vCPU-minutes."]}}